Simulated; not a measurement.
{"formula": "NpI4Cl", "space_group": "I4/m", "property": "effective masses", "method": {"name": "r²SCAN+rVV10 without spin–orbit coupling or phonons, as the bare bands' conductivity masses, averaged over each edge's carriers at 300 K", "program": "The DFT code and BoltzTraP2 26.3.1"}, "notes": ["A carrier's mass is the harmonic mean over directions.", "The distance to the next band is the least at one k-point, among the states within 0.1 eV of the edge.", "The masses are averaged over magnetic domains.", "The moments are held in their order, which a real crystal may have lost at 300 K. Another order, even of nearly the same energy, can halve or double a heavy mass.", "In reality an actinide's 5f bands are much changed by spin–orbit coupling and by correlation, which are left out, so the figures for any edge that is made of them are only a rough guide.", "The remaining notes are on the crystal's structure and ground state.", "A partly filled 5f shell has several states in r²SCAN, and a calculation can end in one that is up to 0.1 eV per atom above the lowest, with another gap and another ranking of the magnetic orders.", "The ground state's moments on neptunium are the spins alone, without the orbital moments that spin–orbit coupling brings. The real moments on neptunium, and their order, may be quite different, or they may vanish.", "r²SCAN puts the filled 5f levels of neptunium too high and the empty ones too low, so the real gap may be much wider than r²SCAN's, as it was by 1.5 to 2 eV in our tests of three dioxides.", "r²SCAN+rVV10 can choose the wrong magnetic order, or give one to a crystal that really has none."], "caution": "Some of these results are doubtful; see the notes after them.", "structure": {"cell": {"a": 9.559, "c": 5.367}, "sites": [["Np", "2a", 0, 0, 0], ["I", "8h", 0.0856, 0.2884, 0], ["Cl", "2b", 0, 0, 0.5]], "relaxed_in": "r²SCAN+rVV10", "starting_structure": "a calculated one from the Alexandria database"}, "values": {"electron_mass_mₑ": 4.1, "electron_masses_by_direction_mₑ": {"in the ab plane": 3.2, "along c": 8.0}, "electron_density_of_states_mass_mₑ": 4.3, "effective_density_of_conduction_states_at_300_K_per_cm3": 2.2e+20, "distance_to_the_next_conduction_band_of_its_spin_eV": 0.05, "hole_mass_mₑ": 5.3, "hole_masses_by_direction_mₑ": {"in the ab plane": 7.4, "along c": 3.3}, "hole_density_of_states_mass_mₑ": 4.9, "effective_density_of_valence_states_at_300_K_per_cm3": 2.7e+20, "distance_to_the_next_valence_band_of_its_spin_eV": 0.15}, "ground_state": {"method": "r²SCAN+rVV10", "program": "dft", "energy_above_hull_meV_per_atom": 157, "magnetic_order": "antiferromagnetic", "kind_of_order_is_decided_in_this_method": false}, "notes_on_the_results": {"notes": ["The magnetic cell is twice as large as the crystal's primitive cell. That folds the bands, so the next band can be the same one, brought from another wavevector.", "The remaining notes are on the crystal's structure and ground state.", "The magnetic order is undecided, since the lowest states are too close to rank with confidence.", "The gap depends on the order: in r²SCAN+rVV10 and on the same k-points, another state, with a net moment of 2.0 μB per formula unit, has a gap that is 0.11 eV narrower.", "In its magnetic order, a distortion strains the crystal by up to 0.4%, which is averaged out in the structure that is given."], "on_the_method": {"known_error": "We have no test on magnets or on bands as narrow as its electrons' and holes', whose masses depend strongly on the functional, and whose real carriers often hop as small polarons."}}, "run_times": {"this_property": ["r²SCAN+rVV10 single point with band energies, 6 runs (12 atoms, 80 k-points, spin-polarised): from 2.1 min (bands at 57 k-points) to 4.5 min (bands at 320 k-points) on 16 vCPUs (Intel Xeon), summing to 19 min.", "BoltzTraP2, band interpolation and Boltzmann transport (12 atoms, 20 bands, 225 irreducible k-points): 7 s on 4 vCPUs (AMD EPYC).", "Together these used 5.2 vCPU-hours."]}}